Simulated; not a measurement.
{"property": "core-level binding energies and their shifts (XPS)", "surface": "α-cristobalite SiO₂(101) with 4.9 OCH₃ per nm²", "species": "BCl3 (boron trichloride), after a reaction on the surface. It is split into BCl2 (bonded to the surface's O) and CH3Cl (with CH3 from the slab, with no bond to the surface). Within the adsorbate 1 B–Cl bond opened. Within the slab 1 C–O bond opened.", "structure_from": "r²SCAN+rVV10 in our DFT code relaxed it, after a search with a learned potential. That search was for the whole adsorbate and met this product on the way, so other products may lie lower, and the barrier to it wasn't calculated. In that functional it lies at -1.25 eV from the clean slab and the free adsorbate.", "series": ["Core levels of the products of the adsorption of BCl3 on α-cristobalite SiO₂(101), changing how the surface is ended"], "slab": "The slab was cut from the bulk crystal, with two sheets of tetrahedra. Its lowest layers are held at the bulk's places, and their cut bonds are capped with H. Its top was annealed with the learned potential PET-MAD-S 1.6, and r²SCAN+rVV10 then chose among several forms. Here its cell has 64 O, 32 Si, 32 H, 8 C, B and 3 Cl in all, on 1.63 nm², which makes 0.61 of the added species per nm².", "definition": "A binding energy is the energy that takes one electron out of that atom's core shell, with the other electrons relaxed and the nuclei held, as in the main line of an X-ray photoelectron spectrum (XPS). It counts from the clean face's vacuum level, with the substrate's own lines held where they are on the clean face, as spectra are aligned in practice. A measured spectrum counts from the sample's Fermi level, and so lies several eV lower, so it's the distances between the lines here, the substrate's included, that compare with one. A shift is this line less the other, so that a positive one is a higher binding energy. Its initial-state part is the change in the depth of the shell's Kohn–Sham level without a hole, and its final-state part is the rest, which is negative where the hole is better screened. Satellites, multiplets and vibrations are left out.", "method": "Plane-wave PAW DFT in VASP 6.6.1, in r²SCAN, HSE06 and PBEsol, all on that one structure, with a cutoff of 450 eV, real-space projectors, Gaussian smearing of 0.05 eV, the Γ point, and the Coulomb kernel cut off across the vacuum. The PAW files are O, Si_GW, H, C, B and Cl_GW. Each energy is the difference of two self-consistent total energies, with and without the hole (ΔSCF). The hole is spherical and has no spin, and the rest of the core is frozen. The runs have no spin. The electron leaves the slab. Our own classical correction turns the thin slab, with a hole in every cell, into a thick solid with one hole. It treats the hole as a charge in a layered dielectric (after Komsa and Pasquarello, Phys. Rev. Lett. 110, 095505, 2013), whose permittivity is the slab's own answer to a field in r²SCAN. With a hole the bands' fillings are held, with few or no empty bands, so VASP's warnings of too few bands and of their order are expected. The energy is minimised until a step gains under 3 meV, or for at most 16 steps (twice, if those still gain over 30), in PBEsol from the ground state's orbitals, and then in each other functional from the last one's. That aims at the state which grows out of the ground state, though where the hole pulls an empty level down, electrons can drift into it. Charges are Bader's, from critic2, and count the hole's own. They're only a rough guide to a shift, since a hole makes its atom's basin swell, and the border between two atoms of one element moves easily. So a species' gain of Bader electrons overstates what the hole draws from the slab, most of all where its atom is bonded to the surface. A bond here is a distance within about 0.4 Å of the sum of two covalent radii.", "scale": "The calculation gives only differences, so each functional is made to match one measured line of each element, which no shift depends on: B 1s at 199.98 eV in BCl3 gas (as given by Beach, 1985); Cl 2p3/2 at 207.39 eV in HCl gas (as given by Beach, 1985); O 1s at 539.9 eV in H2O gas (as given by Ozaki et al., 2016); C 1s at 290.84 eV in CH4 gas (as given by Wang and Chong, 2025); Si 2p3/2 at 107.1 eV in SiH4 gas (our estimate from the 107.3 eV that Ozaki et al., 2016 give for Si 2p, which we take for the doublet's centre).", "known_errors": "Our lab check was on OH, water and small molecules on oxides, half of them on TiO₂. r²SCAN missed 14 measured shifts between two lines of one element in one sample by 0.30 eV on average, or 11% of their mean size (HSE06 by 0.31 eV and PBEsol by 0.29 eV), and by 1.1 at most, and had the right sign in 14 of the 14 of 0.2 eV or more. It missed 4 distances between lines of unlike elements by 0.34 eV on average, or 0.16% (HSE06 by 0.26 eV and PBEsol by 0.53 eV), and by 0.5 at most. That met our own marks. It had no case like this one, with such a species on this sort of substrate, so these values' errors may be larger. On the molecules by which we chose the PAW files, r²SCAN's shifts differed on average from those of all-electron PySCF, whose whole core relaxes, by 0.10 eV for B (3%; 5 molecules; 0.12 eV in the final-state part alone), 0.09 eV for Cl (3%; 7 molecules; 0.03 eV in the final-state part alone), 0.03 eV for O (2%; 8 molecules; 0.05 eV in the final-state part alone), 0.05 eV for C (1%; 10 molecules; 0.03 eV in the final-state part alone) and 0.18 eV for Si (7%; 6 molecules; 0.11 eV in the final-state part alone). In tests on a few insulators and semiconductors, a line moved by 0.03 eV on average and 0.16 at most with the holes twice as far apart, at the same coverage (21 holes, in PBEsol); by 0.03 eV on average and 0.10 at most with a thicker slab (9 holes, in PBEsol); by 0.01 eV on average and 0.08 at most with a finer k-mesh (15 holes, in PBEsol); by 0.03 eV on average and 0.13 at most with a cutoff of 600 eV and exact projectors (9 holes, in r²SCAN). Between our thin slabs of one compound, the distance of the substrate's own lines from each other varies by up to about 0.4 eV (0.7 in SrTiO₃). No shift of a surface species from a free molecule was checked against measurements, and such a one also has the error of the face's vacuum level. The lines are for this coverage, and include the field of the species in the other cells. In three PBEsol tests outside metals, a quarter of the coverage moved a line by 0.14 to 0.37 eV, or 14 to 27% of the species' change to the vacuum level. A line also depends on its structure: bonds 0.02 Å shorter moved one molecule's Hf 4f by 0.22 eV.", "substrate": {"about": "Its own lines are of a hole on one atom near the clean slab's middle, which is only 5 Å under its outermost atoms, moved by their initial-state shifts to the mean of that element's atoms there.", "binding_energy_eV": {"Si 2p3/2": {"r²SCAN": 107.61, "HSE06": 107.63, "PBEsol": 107.39}, "O 1s": {"r²SCAN": 536.85, "HSE06": 536.8, "PBEsol": 536.86}}, "electronic_permittivity_in_the_slab's_middle_in_r²SCAN": 2.2, "change_of_the_vacuum_level_from_the_clean_face's_in_r²SCAN_eV": 0.39}, "lines": [{"line": "B 1s", "atom": "B1", "which_is": "B in BCl2, bonded to 2 Cl, and to O of the surface", "atoms_like_it_with_itself": 1, "bond_lengths_ang": {"Cl": [1.76, 1.76], "surface O": [1.33]}, "height_over_the_clean_face's_outermost_heavy_atom_ang": 0.0, "binding_energy_eV": {"r²SCAN": 198.14, "HSE06": 198.13, "PBEsol": 198.06}, "shifts": [{"from": "free BCl3's B bonded to 3 Cl", "eV": {"r²SCAN": -1.84, "HSE06": -1.85, "PBEsol": -1.92}, "initial-state_part_in_r²SCAN_eV": -1.23, "final-state_part_in_r²SCAN_eV": -0.61}], "in_r²SCAN": {"bader_charge_without_and_with_the_hole_e": [2.19, 1.21], "species'_gain_of_bader_electrons_with_the_hole": 0.48, "correction_for_the_hole's_images_already_included_eV": 2.13}}, {"line": "Cl 2p3/2", "atom": "Cl2", "which_is": "Cl, bonded to C of the surface", "atoms_like_it_with_itself": 1, "bond_lengths_ang": {"surface C": [1.79]}, "height_over_the_clean_face's_outermost_heavy_atom_ang": 0.7, "binding_energy_eV": {"r²SCAN": 204.69, "HSE06": 204.66, "PBEsol": 204.7}, "shifts": [{"from": "free BCl3's Cl bonded to B", "eV": {"r²SCAN": -2.19, "HSE06": -2.23, "PBEsol": -2.17}, "initial-state_part_in_r²SCAN_eV": -1.42, "final-state_part_in_r²SCAN_eV": -0.77}], "in_r²SCAN": {"bader_charge_without_and_with_the_hole_e": [-0.3, 0.26], "species'_gain_of_bader_electrons_with_the_hole": 0.43, "correction_for_the_hole's_images_already_included_eV": 2.17}}, {"line": "Cl 2p3/2", "atom": "Cl3", "which_is": "Cl in BCl2, bonded to B", "atoms_like_it_with_itself": 2, "bond_lengths_ang": {"B": [1.76]}, "height_over_the_clean_face's_outermost_heavy_atom_ang": 1.4, "binding_energy_eV": {"r²SCAN": 204.79, "HSE06": 204.8, "PBEsol": 204.77}, "shifts": [{"from": "free BCl3's Cl bonded to B", "eV": {"r²SCAN": -2.08, "HSE06": -2.09, "PBEsol": -2.1}, "initial-state_part_in_r²SCAN_eV": -1.27, "final-state_part_in_r²SCAN_eV": -0.81}], "in_r²SCAN": {"bader_charge_without_and_with_the_hole_e": [-0.7, 0.05], "species'_gain_of_bader_electrons_with_the_hole": 0.14, "correction_for_the_hole's_images_already_included_eV": 2.2}}, {"line": "O 1s", "atom": "O4", "which_is": "surface O bonded to Si, and to B of the species", "atoms_like_it_with_itself": 1, "bond_lengths_ang": {"Si": [1.63], "species B": [1.33]}, "height_over_the_clean_face's_outermost_heavy_atom_ang": -1.2, "binding_energy_eV": {"r²SCAN": 537.54, "HSE06": 537.49, "PBEsol": 537.52}, "shifts": [{"from": "the substrate's own line", "eV": {"r²SCAN": 0.69, "HSE06": 0.69, "PBEsol": 0.66}, "initial-state_part_in_r²SCAN_eV": 0.67, "final-state_part_in_r²SCAN_eV": 0.02}], "in_r²SCAN": {"bader_charge_without_and_with_the_hole_e": [-1.61, -0.92], "correction_for_the_hole's_images_already_included_eV": 2.06}}, {"line": "C 1s", "atom": "C5", "which_is": "surface C bonded to 3 H, and to Cl of the species", "atoms_like_it_with_itself": 1, "bond_lengths_ang": {"H": [1.09, 1.09, 1.09], "species Cl": [1.79]}, "height_over_the_clean_face's_outermost_heavy_atom_ang": 0.4, "binding_energy_eV": {"r²SCAN": 290.79, "HSE06": 290.77, "PBEsol": 290.68}, "in_r²SCAN": {"bader_charge_without_and_with_the_hole_e": [0.13, -0.88], "correction_for_the_hole's_images_already_included_eV": 2.15}}], "agreement_of_the_functionals": {"shifts_whose_sign_they_agree_on": 4, "shifts_whose_sign_they_disagree_on": 0, "their_mean_span": "0.05 eV, or 3% of the shifts' mean size"}, "clean_face's_top_atoms'_binding_energies_in_r²SCAN_eV": ["C bonded to 3 H and O, 0.0 Å deep: 291.12", "O bonded to C and Si, 0.8 Å deep: 537.05", "O bonded to 2 Si, 2.3 Å deep: 537.03", "O bonded to C and Si, 1.3 Å deep: 537.11", "O bonded to 2 Si, 2.7 Å deep: 536.99"], "structure": {"about": "In Å, with z along the outward normal. The atoms with lines are numbered, and the rest of the species and the slab's nearest atoms follow.", "cell_ang": [[12.857, 0.0, 0.0], [-2.052, 12.692, 0.0], [0.0, 0.0, 21.0]], "atoms": ["B1 0.00 0.00 0.00", "Cl2 -0.25 -3.04 0.66", "Cl3 1.10 0.18 1.37", "O4 0.49 -0.26 -1.21", "C5 1.51 -3.23 0.39", "Cl -1.72 0.26 0.28", "H 1.99 -3.36 1.36", "H 1.89 -2.34 -0.11", "H 1.66 -4.10 -0.24", "Si 0.31 -0.79 -2.74", "O 1.17 -2.14 -2.86", "O 0.89 0.34 -3.71", "O -1.22 -1.14 -3.11", "H -4.29 1.43 -0.30", "H 2.00 2.68 -0.12", "H 0.86 3.24 1.12", "H 4.00 -5.04 0.02", "H 0.40 -6.09 -0.07", "H -3.31 -2.70 0.00", "O 4.22 -3.42 -1.28", "O 0.07 -4.49 -2.29", "H 4.80 -3.58 0.67", "H -3.80 2.83 0.67", "H 4.39 -0.34 1.01", "O -2.56 1.07 -2.89", "C 4.70 -4.23 -0.20", "C -4.25 2.52 -0.27", "Si 1.64 1.78 -3.77", "O 3.87 0.41 -0.81", "O 2.86 1.83 -2.71"]}, "run_times": ["the ground state of a slab in VASP, in PBEsol and then r²SCAN and then HSE06, with its answer to a field (140 atoms): 1,282 s on 16 vCPUs (Intel Xeon).", "a core hole of a slab in VASP, in PBEsol and then r²SCAN and then HSE06, 5 runs (140 atoms): 668 to 1,017 s each on 16 vCPUs (AMD EPYC, Intel Xeon)."]}